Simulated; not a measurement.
{"formula": "K2HgZn2Br6", "space_group": "P-1", "property": "Bader charges", "method": {"name": "r²SCAN+rVV10, with Bader's analysis of the density", "program": "our DFT code", "known_error": "In our tests on over 100 crystals, our DFT code's and VASP's mean charges of an element differed by 0.01 e in the median, and by about 0.3 e at most, in perchlorates, where our DFT code's match a calculation with all the electrons."}, "notes": ["A Bader charge is not an oxidation state: in a salt it's usually smaller, and in an alloy it also counts how the atoms share the space.", "Our own script averages the atoms' charges, and gives any maximum of the density on a bond between two like atoms of a non-metal or metalloid to those atoms.", "The values leave out spin–orbit coupling.", "The remaining notes are on the crystal's structure and ground state.", "The gap of a halide in r²SCAN+rVV10 is typically 25 to 35% too narrow, by our tests."], "caution": "The crystal's structure or ground state is in some doubt; see the notes after the results.", "values": {"mean_charges_e": {"K": 0.87, "Hg": -0.02, "Zn": 1.02, "Br": -0.62}, "mean_basin_volumes_Å3": {"K": 22.8, "Hg": 42.9, "Zn": 13.4, "Br": 38.9}}, "structure": {"cell": {"a": 6.021, "b": 7.056, "c": 9.069, "alpha": 68.47, "beta": 91.34, "gamma": 86.13}, "sites": [["K", "2i", 0.222, 0.2307, 0.252], ["Hg", "1a", 0, 0, 0], ["Zn", "2i", 0.3473, 0.3567, 0.6501], ["Br", "2i", 0.2715, 0.4717, 0.8581], ["Br", "2i", 0.2406, 0.6233, 0.3852], ["Br", "2i", 0.2778, 0.0326, 0.6477]], "relaxed_in": "r²SCAN+rVV10", "starting_structure": "a calculated one from the Alexandria database"}, "ground_state": {"method": "r²SCAN+rVV10", "program": "our DFT code", "energy_above_hull_meV_per_atom": 61, "magnetic_order": "none"}, "notes_on_the_results": {"notes": ["The basins leave out 2% of the cell, where the density is under 0.001 electrons per bohr³.", "The remaining notes are on the crystal's structure and ground state.", "The crystal's relaxation moved far from the starting structure."]}, "run_times": {"this_property": ["Our DFT code, r²SCAN+rVV10 single point with Bader charges (11 atoms, 120 k-points): 17 s on 16 vCPUs (Intel Xeon)."]}}